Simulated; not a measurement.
{"formula": "Mn2Te2Se", "space_group": "R-3m", "property": "magnetic ground state among collinear orders", "method": {"name": "r²SCAN+rVV10", "program": "dft", "known_error": "On metals of V to Ni other than oxides and halides in our tests, it told rightly whether a magnet has a net moment or is an antiferromagnet in 82 of 96, made strong magnets' net moments 14% too large on average, and gave moments to 13 of 22 that have no magnetic order. Its competing phases and elements may have used any of our builds. Put on one zero, their energies agreed within 0.13 meV per atom in nine of ten, but about one magnetic run in fifty ended in another state."}, "notes": ["The moments are spins alone, and a site's is that within a sphere whose radius is about 0.4 of its atom's shortest bond.", "The values with spin–orbit coupling rest on a further run, with no atom moved and the spins started along c. All the others leave it out.", "The polarisation is averaged over about 0.1 eV.", "Without a U, r²SCAN+rVV10 can turn an insulating sulfide or selenide with moments into a metal, as r²SCAN did GaV₄S₈ in our tests, though most such metals had no gap in HSE06 either.", "r²SCAN+rVV10 can give a metal moments that are too large, or that the real one lacks, and can choose the wrong order.", "r²SCAN's large moments on Mn made several metals' volumes over 5% too large in our tests."], "caution": "Some of these results are doubtful; see the notes after them.", "structure": {"cell": {"a": 3.803, "c": 29.04}, "sites": [["Mn", "6c", 0, 0, 0.3881], ["Te", "6c", 0, 0, 0.2237], ["Se", "3a", 0, 0, 0]], "relaxed_in": "r²SCAN+rVV10", "starting_structure": "a calculated one from the Alexandria database"}, "values": {"magnetic_order": "ferromagnetic", "kind_of_order_is_decided_in_this_method": true, "net_moment_μB_per_formula_unit": 8.0, "magnetisation_T": 0.77, "site_moments_μB": {"Mn": 4.08, "Te": -0.19}, "spin_polarisation_at_fermi_level_percent": 99, "whole_band_gap_of_the_insulating_spin_eV": 0.5, "with_spin_orbit": {"sizes_of_spin_moments_μB": {"Mn": 4.09, "Te": 0.18}, "net_spin_moment_μB_per_formula_unit": 8.04}, "without_it_on_the_same_k_points": {"sizes_of_spin_moments_μB": {"Mn": 4.08, "Te": 0.18}, "net_spin_moment_μB_per_formula_unit": 8.0}, "list_of_orders": [{"order": "parallel spins", "energy_meV_per_magnetic_atom": 0}, {"order": "spins opposed in none of the Mn–Mn pairs at 3.80 Å, none at 5.42 Å and 1/7 at 6.57 Å", "energy_meV_per_magnetic_atom": 24}, {"order": "spins opposed in 2/3 of the Mn–Mn pairs at 3.80 Å, none at 5.42 Å and 5/7 at 6.57 Å", "energy_meV_per_magnetic_atom": 72}, {"order": "spins opposed in 2/3 of the Mn–Mn pairs at 3.80 Å, none at 5.42 Å and 4/7 at 6.57 Å", "energy_meV_per_magnetic_atom": 78}, {"order": "spins opposed in 2/3 of the Mn–Mn pairs at 3.80 Å, all at 5.42 Å and 5/7 at 6.57 Å", "energy_meV_per_magnetic_atom": 138}]}, "ground_state": {"method": "r²SCAN+rVV10", "program": "dft", "energy_above_hull_meV_per_atom": 63}, "notes_on_the_results": {"notes": ["By their coarse meshes of k-points, the list's energies can be several meV off.", "The pairs that Se bridges at over 140° are Mn–Se–Mn at 5.42 Å (180°).", "This is the lowest state found from ten collinear starts. The list's distances and energies, per Mn, are from rougher runs with fewer k-points, on the structure relaxed from parallel spins. With the two compared states relaxed and with the full k-points, the best other state lies 19.6 meV per Mn higher. The list leaves out further states, from +106 up.", "The Mn ions lie on a symmetry axis and, by a rough count from the net moment, may have their d level partly filled, and no run started from a Jahn–Teller distortion that alternates from ion to ion. So r²SCAN+rVV10 could have missed a gap that needs such a distortion, or an order of the orbitals or charges.", "It is a half-metal, with its gap in the minority spin."]}}